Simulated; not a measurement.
{"formula": "Ag3FeBr6", "space_group": "P2_1", "property": "relaxed structure and formation energy", "method": {"name": "r²SCAN+U+rVV10 (U = 2.5 eV on Fe)", "program": "dft", "known_error": "On oxides and halides with a U in our tests, it missed measured formation enthalpies by 0.03 eV per atom and volumes by 2% on average. Its competing phases and elements may have used any of our builds. Put on one zero, their energies agreed within 0.13 meV per atom in nine of ten, but about one magnetic run in fifty ended in another state."}, "notes": ["A learned potential took the relaxation's first steps, and DFT finished it. No distortion of lower symmetry was looked for, except any that an order of spins or orbitals brings, so the crystal may be unstable against one.", "The hull is built from a list of measured and predicted phases of these elements, in the same method. Most of those were relaxed by a learned potential and then loosely by DFT, which in a few left the potential's cell as it was.", "The energies of the metals with a U, and of O₂, F₂ and Cl₂, each have a shift that is fitted to measured formation enthalpies.", "A label such as Ag1 counts that element's sites, in the structure's order.", "The formation energy is relative to fcc Ag, Fe's fitted energy and solid Br₂.", "Our list of phases has no other structure of this formula, so none was compared.", "In our tests on five chlorides and bromides, the gap in r²SCAN with a U was up to 1.5 eV too narrow.", "r²SCAN+U+rVV10 can choose the wrong magnetic order, or give one to a crystal that really has none."], "caution": "Some of these results are doubtful; see the notes after them.", "structure": {"cell": {"a": 9.317, "b": 5.643, "c": 10.947, "beta": 107.5}, "sites": [["Ag", "2a", 0.1377, 0.2007, 0.5373], ["Ag", "2a", 0.1501, 0.6883, 0.8002], ["Ag", "2a", 0.3796, 1, 0.7519], ["Fe", "2a", 0.319, 0.945, 0.2061], ["Br", "2a", 0.1425, 0.1986, 0.795], ["Br", "2a", 0.1661, 0.6883, 0.0537], ["Br", "2a", 0.178, 0.6956, 0.5536], ["Br", "2a", 0.1788, 0.2126, 0.2921], ["Br", "2a", 0.4733, 0.7291, 0.383], ["Br", "2a", 0.4739, 1.1467, 0.102]], "relaxed_in": "r²SCAN+U+rVV10 (U = 2.5 eV on Fe)", "before_relaxation": {"source": "a calculated one from the Alexandria database", "space_group": "P2_1", "cell": {"a": 9.597, "b": 7.475, "c": 9.824, "beta": 105.7}, "sites": [["Ag", "2a", 0.0391, 0, 0.4501], ["Ag", "2a", 0.2199, 0.5065, 0.8294], ["Ag", "2a", 0.3521, 0.9945, 0.7614], ["Fe", "2a", 0.3191, 0.8539, 0.1794], ["Br", "2a", 0.1072, 0.1977, 0.7154], ["Br", "2a", 0.1308, 0.6958, 0.0201], ["Br", "2a", 0.2171, 0.7176, 0.6025], ["Br", "2a", 0.2246, 0.0911, 0.2854], ["Br", "2a", 0.4555, 0.656, 0.3507], ["Br", "2a", 0.4744, 0.9809, 0.0485]]}}, "values": {"formation_energy_eV_per_atom": -0.482, "energy_above_hull_meV_per_atom": 50, "band_gap_eV": 0.81, "gap_is_direct": false, "least_direct_gap_eV": 0.96, "density_g_per_cm3": 5.2, "volume_Å3_per_atom": 27.45, "magnetic_order": "antiferromagnetic", "kind_of_order_is_decided_in_this_method": true, "net_moment_μB_per_formula_unit": 0.0, "dimensions_of_bonding": 3, "is_polar": true, "nearest_neighbours_Å": {"Fe–Br": 2.34, "Ag–Br": 2.64}, "neighbours": {"Ag1": "6 Br (5 at 2.81 to 2.87 and 1 at 3.47 Å) and 1 Ag at 2.95 Å [AgBr₆ octahedron, uneven bonds, angles 79 to 98°]", "Ag2": "6 Br (5 at 2.73 to 2.93 and 1 at 3.35 Å) and 1 Ag at 2.94 Å [AgBr₆ octahedron, uneven bonds, angles 85 to 95°]", "Ag3": "4 Br (2 at 2.64, 1 at 2.66 and 1 at 2.96 Å) and 2 Ag at 2.94 and 2.95 Å [AgBr₄, with angles of 90 to 121°]", "Fe": "4 Br (1 at 2.34, 2 at 2.37 and 1 at 2.38 Å) [FeBr₄ tetrahedron, angles 106 to 113°]", "Br1": "4 Ag at 2.64 to 2.88 Å", "Br2": "1 Fe at 2.34 Å and 1 Ag at 2.73 Å (Fe–Br–Ag 124°)", "Br3": "5 Ag at 2.79 to 2.96 Å", "Br4": "1 Fe at 2.37 Å and 2 Ag at 2.82 and 2.93 Å", "Br5 and Br6": "1 Fe at 2.37 to 2.38 Å and 2 Ag (1 at 2.64 to 2.66 and 1 at 3.35 to 3.47 Å)"}, "shortest_distances_of_other_pairs_Å": {"Ag–Fe": 3.69}, "lowest_mixture_of_other_formulas": [{"formula": "Ag5Br6", "space_group": "C2/m", "share_of_atoms": 0.66, "formation_energy_eV_per_atom": -0.418, "structure_is_from": "Alexandria"}, {"formula": "FeBr2", "space_group": "P-3m1", "share_of_atoms": 0.18, "formation_energy_eV_per_atom": -0.838, "structure_is_from": "the Materials Project"}, {"formula": "FeBr3", "space_group": "R-3", "share_of_atoms": 0.16, "formation_energy_eV_per_atom": -0.658, "structure_is_from": "the Materials Project"}], "energy_above_that_mixture_meV_per_atom": 50}, "notes_on_the_results": {"notes": ["The crystal's relaxation moved far from the starting structure.", "Through its 6 Br, Ag1 shares a face with 1 Ag, edges with 5 Ag, and corners with 4 Ag (Ag–Br–Ag 128 to 165°) and 2 Fe. Through its 6 Br, Ag2 shares a face with 1 Ag, edges with 3 Ag, and corners with 3 Ag (Ag–Br–Ag 114 to 177°) and 3 Fe. Through its 4 Br, Ag3 shares faces with 2 Ag, and corners with 3 Ag (Ag–Br–Ag 114 to 132°) and 2 Fe. Through its 4 Br, Fe shares corners with 7 Ag.", "Occupations of the d shells' natural orbitals, out of 1 for each spin, with U = 2.5 eV on Fe: Fe, majority 1.00 × 5 and minority 0.28, 0.27, 0.26, 0.14, 0.13.", "The band gap is indirect, from the zone-boundary point k = (0.5, 0.5, 0) to the zone-boundary point k = (0, 0, 0.5). The least direct gap lies at the zone-boundary point k = (0, 0.5, 0). Here k is in the reciprocal axes of the conventional cell."]}, "run_times": {"relaxation_and_ground_state": ["The learned potential PET-OMat, first guess at the structure, which DFT may not use (20 atoms): 13 s on 4 vCPUs (AMD EPYC).", "r²SCAN+U+rVV10 single point, 24 runs (spin-polarised): from 13 s (20 atoms, 24 k-points, light settings) to 68 s (20 atoms, 96 k-points) on 16 vCPUs (Intel Xeon), summing to 14 min.", "r²SCAN+U+rVV10 single point (20 atoms, 24 k-points, light settings): 2.1 min on 4 vCPUs (Intel Xeon).", "r²SCAN+U+rVV10 relaxation, 2 runs (20 atoms, 36 k-points, spin-polarised): 23 s (2 steps) and 2.8 min (14 steps) on 16 vCPUs (Intel Xeon).", "r²SCAN+U+rVV10 single point with band energies, 2 runs (20 atoms, 72 k-points, spin-polarised): 1.7 min (bands at 51 k-points) and 2.2 min (bands at 148 k-points) on 16 vCPUs (Intel Xeon).", "Together these used 5.8 vCPU-hours."]}}